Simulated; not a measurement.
{"formula": "In3Ga", "space_group": "Fm-3m", "property": "relaxed structure and formation energy", "method": {"name": "r²SCAN", "program": "dft", "known_error": "On alloys and other crystals with few anions or none in our tests, it missed measured formation enthalpies by 0.05 eV per atom and volumes by 1.5% on average. Its competing phases and elements may have used any of our builds. Put on one zero, their energies agreed within 0.13 meV per atom in nine of ten, but about one magnetic run in fifty ended in another state."}, "notes": ["A learned potential took the relaxation's first steps, and DFT finished it. No distortion of lower symmetry was looked for, except any that an order of spins or orbitals brings, so the crystal may be unstable against one.", "The hull is built from a list of measured and predicted phases of these elements, in the same method. Most of those were relaxed by a learned potential and then loosely by DFT, which in a few left the potential's cell as it was.", "The states at the Fermi level are averaged over about 0.1 eV.", "A label such as In1 counts that element's sites, in the structure's order.", "The formation energy is relative to tetragonal In and α-Ga.", "The relaxed crystal is itself among the listed phases, one from the Materials Project."], "caution": "Some of these results are doubtful; see the notes after them.", "structure": {"cell": {"a": 7.326}, "sites": [["In", "4a", 0, 0, 0], ["In", "8c", 0.25, 0.25, 0.25], ["Ga", "4b", 0.5, 0.5, 0.5]], "relaxed_in": "r²SCAN", "before_relaxation": {"source": "a calculated one from the Alexandria database", "space_group": "Fm-3m", "cell": {"a": 7.418}, "sites": [["In", "4a", 0, 0, 0], ["In", "8c", 0.25, 0.25, 0.25], ["Ga", "4b", 0.5, 0.5, 0.5]]}}, "values": {"formation_energy_eV_per_atom": 0.089, "energy_above_hull_meV_per_atom": 103, "cohesive_energy_eV_per_atom": 2.42, "band_gap_eV": 0.0, "states_at_fermi_level_per_eV_per_atom": 0.46, "unenhanced_sommerfeld_coefficient_mJ_per_K2_per_mol_of_atoms": 1.08, "density_g_per_cm3": 7.0, "volume_Å3_per_atom": 24.58, "magnetic_order": "none", "dimensions_of_bonding": 3, "is_polar": false, "nearest_neighbours_Å": {"In–Ga": 3.17, "In–In": 3.17}, "neighbours": {"In1": "8 In at 3.17 Å [cube]", "In2": "4 Ga at 3.17 Å and 10 In (4 at 3.17 and 6 at 3.66 Å)", "Ga": "8 In at 3.17 Å [cube]"}, "lowest_mixture_of_other_formulas": [{"formula": "In", "space_group": "Cmce", "share_of_atoms": 0.75, "formation_energy_eV_per_atom": -0.019, "lies_below_the_elements_reference": true, "structure_is_by_analogy": true}, {"formula": "Ga", "share_of_atoms": 0.25}], "energy_above_that_mixture_meV_per_atom": 103}, "notes_on_the_results": {"notes": ["Another structure of this formula, one built by analogy with a form of TlIn₃, in space group P4/mmm, lies 28 meV per atom below the crystal. That structure has a formation energy of 0.060 eV per atom and 24.1 Å³ per atom, and is listed with 4 atoms in its primitive cell. On its own mesh of k-points, that structure's gap is zero in r²SCAN.", "No moments survive from a start with parallel spins."]}, "run_times": {"relaxation_and_ground_state": ["The learned potential PET-MAD, first guess at the structure, which DFT may not use (4 atoms): 11 s on 4 vCPUs (Intel Xeon).", "r²SCAN single point, 3 runs (4 atoms): from 3 s (7×7×7 k-mesh, light settings) to 4 s (7×7×7 k-mesh, spin-polarised, light settings) on 4 vCPUs, summing to 11 s.", "r²SCAN relaxation, 2 runs (4 atoms): 6 s (7×7×7 k-mesh, 5 steps) and 14 s (13×13×13 k-mesh, 4 steps) on 4 vCPUs (Intel Xeon).", "r²SCAN single point with band energies (4 atoms, 432 k-points, bands at 96 k-points): 7 s on 4 vCPUs (Intel Xeon).", "Together these used 3.3 vCPU-minutes."]}}